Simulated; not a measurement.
{"formula": "CaLaMgZn", "space_group": "P4mm", "property": "surface energy and work function", "of": {"face": "(1 0 1)", "terminations": ["La, with Zn at 0.92 Å beneath it as cut", "Mg, with Ca at 0.77 Å beneath it as cut"]}, "method": {"name": "r²SCAN on a slab", "program": "dft", "known_error": "In our r²SCAN tests on four faces of Fe and Ni, work functions were 0.25 to 1.0 eV too low, and Fe's mean surface energy matched measurement; other magnets' are untested."}, "notes": ["The slab was started in the crystal's magnetic order, and no other was tried at the face.", "The surface stress is rough: in our test on one face of a metal, it went from 0.8 to 1.9 N/m with the mesh and the thickness.", "The cut breaks 5.9 Ca–Mg (3.46 Å), 5.9 Ca–Zn (3.16 Å), 5.9 La–Mg (3.55 Å), 5.9 La–Zn (3.23 Å), 3.0 Ca–Ca (3.71 Å), 3.0 Ca–La (3.64 Å), 3.0 La–La (3.71 Å) and 3.0 Mg–Mg (3.71 Å) bonds per nm², for the two new faces together.", "The slab's two sides differ, so its energy and stress are their means, and any pair of numbers is in the order of the terminations.", "The slab is bare and stoichiometric. A learned potential (PET-OMat) chose its cut and starting positions, from which r²SCAN relaxed it, with its middle held. A reconstruction may have been missed, and no other thickness was tried."], "caution": "The crystal's structure or ground state is in some doubt; see the notes after the results.", "structure": {"cell": {"a": 3.708, "c": 8.287}, "sites": [["Ca", "1a", 0, 0, 0], ["La", "1a", 0, 0, 0.4396], ["Mg", "1b", 0.5, 0.5, 0.7277], ["Zn", "1b", 0.5, 0.5, 0.2125]], "relaxed_in": "r²SCAN", "starting_structure": "a calculated one from the Alexandria database", "slab": {"atoms": 16, "thickness_A": 13.5, "surface_cell": {"a": 3.71, "b": 9.08, "gamma": 90.0}}}, "values": {"mean_surface_energy_J_per_m2": 0.87, "work_function_eV": [2.75, 3.3], "mean_tensile_surface_stress_averaged_over_directions_N_per_m": 0.4, "outer_atoms_move_out_from_slab_middle_A": [{"La": -0.22}, {"Mg": -0.27}]}, "ground_state": {"method": "r²SCAN", "program": "dft", "energy_above_hull_meV_per_atom": 35, "magnetic_order": "ferromagnetic", "kind_of_order_is_decided_in_this_method": false}, "notes_on_the_results": {"notes": ["Another cut of this face gives 0.88 J/m², as the mean of its two sides.", "The remaining notes are on the crystal's structure and ground state.", "The magnetic order is undecided, since a rougher run with opposed spins, which are slight within the atomic spheres, ended near or below parallel spins and wasn't followed up. DFT often gives a metal weak moments that the real one lacks, so this one's may not be real."]}, "run_times": {"this_property": ["The learned potential PET-OMat, first guess at the structure, which DFT may not use (4 atoms): 11 s on 4 vCPUs (AMD EPYC).", "The learned potential PET-OMat, screening and relaxations of candidate slabs, 3 runs (at most 96 atoms): from 28 s (1 face) to 2.3 min (14 faces) on 16 vCPUs (AMD EPYC), summing to 3.2 min.", "r²SCAN relaxation in a fixed cell, 5 runs (spin-polarised, cell with vacuum): from 36 s (8 atoms, 100 k-points, 4 steps) to 4.6 min (16 atoms, 40 k-points, 6 steps) on 16 vCPUs (Intel Xeon), summing to 18 min.", "r²SCAN single point, 4 runs (spin-polarised): from 84 s to 4.0 min (both of those: 4 atoms, 1,800 k-points) on 4 vCPUs (Intel Xeon), summing to 10 min.", "r²SCAN single point, 5 runs (spin-polarised): from 1.9 min (8 atoms, 1,080 k-points) to 7.8 min (24 atoms, 60 k-points, cell with vacuum) on 16 vCPUs, summing to 22 min.", "Together these used 12 vCPU-hours.", "These runs were for 5 cuts of its faces together."]}}